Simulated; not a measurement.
{"formula": "C10H12N2O5", "space_group": "P2_1", "property": "effective masses", "method": {"name": "r²SCAN+rVV10 without spin–orbit coupling or phonons, as the bare bands' conductivity masses, averaged over each edge's carriers at 300 K", "program": "The DFT code and BoltzTraP2 26.3.1"}, "notes": ["A carrier's mass is the harmonic mean over directions.", "The distance to the next band is the least at one k-point, among the states within 0.1 eV of the edge.", "A density-of-states mass gives the effective density of states at 300 K, and can lie under the conductivity mass where a band isn't parabolic.", "Values are capped at 50 mₑ. A heavier mass is only rough, and the interpolation's noise can make it far too light.", "Coordinates of k are in the reciprocal axes of the conventional cell.", "The remaining notes are on the crystal's structure and ground state.", "In a crystal of molecules, the gap in r²SCAN+rVV10 was typically 35 to 45% narrower than by G₀W₀ in our tests."], "structure": {"cell": {"a": 7.755, "b": 5.037, "c": 12.284, "beta": 103.57}, "sites": [["C", "2a", 0.0075, 0.0109, 0.2961], ["C", "2a", 0.0071, 0.32, 0.87], ["C", "2a", 0.1676, 0.7151, 0.2039], ["C", "2a", 0.1654, 0.1443, 0.8685], ["C", "2a", 0.1857, 0.8713, 0.3132], ["C", "2a", 0.1836, 0.3714, 0.5796], ["C", "2a", 0.2064, 0.1401, 0.7545], ["C", "2a", 0.3255, 0.9662, 0.7301], ["C", "2a", 0.3323, 0.2485, 0.9511], ["C", "2a", 0.3926, 1, 0.6318], ["H", "2a", -0.0072, 0.6912, 0.6552], ["H", "2a", -0.0027, 0.3586, 0.9558], ["H", "2a", 0.1609, 0.5008, 0.2162], ["H", "2a", 0.14, 0.941, 0.8914], ["H", "2a", 0.217, 0.7481, 0.3879], ["H", "2a", 0.2887, 1.0218, 0.318], ["H", "2a", 0.3142, 0.0904, 0.0954], ["H", "2a", 0.3358, 0.6014, 0.1202], ["H", "2a", 0.3734, 0.2596, 0.4984], ["H", "2a", 0.3616, 0.4476, 0.9248], ["H", "2a", 0.384, 0.8133, 0.789], ["H", "2a", 0.4437, 0.1196, 0.9471], ["O", "2a", 0.0376, 0.5694, 0.8198], ["O", "2a", 0.1148, 0.5391, 0.5117], ["O", "2a", 0.3145, 0.7684, 0.1552], ["O", "2a", 0.3115, 0.2688, 0.0623], ["O", "2a", 0.4885, 0.3633, 0.3914], ["N", "2a", 0.1339, 0.3362, 0.6803], ["N", "2a", 0.3183, 0.2094, 0.564]], "relaxed_in": "r²SCAN+rVV10", "starting_structure": "a measured one from the Crystallography Open Database"}, "values": {"electron_mass_mₑ": 7.7, "electron_masses_by_direction_mₑ": {"along b": 2.7, "at 8° from c": "over 50", "at 8° from the normal to the bc plane": "over 50"}, "electron_density_of_states_mass_mₑ": 12, "effective_density_of_conduction_states_at_300_K_per_cm3": 1.1e+21, "conduction_bottom_at": "zone-boundary point k = (0.5, 0.5, −0.5)", "distance_to_the_next_conduction_band_eV": 0.0, "hole_mass_mₑ": 14, "hole_masses_by_direction_mₑ": {"at 3° from a": 6.0, "along b": 31, "at 3° from the normal to the ab plane": "over 50"}, "hole_density_of_states_mass_mₑ": 11, "effective_density_of_valence_states_at_300_K_per_cm3": 9.5e+20, "valence_top_at": "Γ", "distance_to_the_next_valence_band_eV": 0.0}, "ground_state": {"method": "r²SCAN+rVV10", "program": "dft", "energy_above_hull_meV_per_atom": 202, "magnetic_order": "none"}, "notes_on_the_results": {"notes": ["Electrons, whose edge lies at the zone-boundary point k = (0.5, 0.5, −0.5): 2.70 mₑ along b, 55 at 8° from c and 430 at 8° from the normal to the bc plane, with a harmonic mean of 7.68. Their density-of-states mass, with all bands and valleys, is 12.2 mₑ. Two bands meet at the edge, to within 5 meV.", "Holes, whose edge lies at Γ: 6.00 mₑ at 3° from a, 30.9 along b and 59 at 3° from the normal to the ab plane, with a harmonic mean of 13.9. Their density-of-states mass, with all bands and valleys, is 11.3 mₑ. At the edge's own wavevector, the next band lies 0.16 eV lower. Among the states within 0.1 eV of the edge, that vertical distance falls to zero."], "on_the_method": {"known_error": "We have no test on crystals of molecules or on bands as narrow as its electrons' and holes', whose masses depend strongly on the functional, and whose real carriers often hop as small polarons."}}, "run_times": {"this_property": ["r²SCAN+rVV10 single point with band energies, 5 runs (58 atoms, 18 k-points): from 7 s (bands at 1 k-point) to 2.0 min (bands at 320 k-points) on 16 vCPUs, summing to 5.8 min.", "BoltzTraP2, band interpolation and Boltzmann transport (58 atoms, 4 bands, 231 irreducible k-points): 2 s on 4 vCPUs (Intel Xeon).", "Together these used 92 vCPU-minutes."]}}